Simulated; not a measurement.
{"formula": "Y3Mg3PtCuGa", "space_group": "P-6", "property": "relaxed structure and formation energy", "method": {"name": "r²SCAN", "program": "dft", "known_error": "On alloys and other crystals with few anions or none in our tests, it missed measured formation enthalpies by 0.05 eV per atom and volumes by 1.5% on average. Its competing phases and elements may have used any of our builds. Put on one zero, their energies agreed within 0.13 meV per atom in nine of ten, but about one magnetic run in fifty ended in another state."}, "notes": ["A learned potential took the relaxation's first steps, and DFT finished it. No distortion of lower symmetry was looked for, except any that an order of spins or orbitals brings, so the crystal may be unstable against one.", "The values with spin–orbit coupling rest on a further run, with no atom moved. All the others leave it out.", "The hull is built from a list of measured and predicted phases of these elements, in the same method. Most of those were relaxed by a learned potential and then loosely by DFT, which in a few left the potential's cell as it was.", "In our tests the cohesive energies of 22 transition metals missed by 0.4 eV per atom on average, and a compound carries its elements' errors in proportion.", "The states at the Fermi level are averaged over about 0.1 eV.", "Our list of phases has no other structure of this formula, so none was compared."], "structure": {"cell": {"a": 7.561, "c": 3.957}, "sites": [["Y", "3j", 0.319, 0.0729, 0], ["Mg", "3k", 0.0898, 0.6634, 0.5], ["Pt", "1b", 0, 0, 0.5], ["Cu", "1c", "1/3", "2/3", 0], ["Ga", "1f", "2/3", "1/3", 0.5]], "relaxed_in": "r²SCAN", "before_relaxation": {"source": "a calculated one from the Open Quantum Materials Database", "space_group": "P-6", "cell": {"a": 7.587, "c": 3.957}, "sites": [["Y", "3j", 0.3196, 0.0725, 0], ["Mg", "3k", 0.0895, 0.6653, 0.5], ["Pt", "1b", 0, 0, 0.5], ["Cu", "1c", "1/3", "2/3", 0], ["Ga", "1f", "2/3", "1/3", 0.5]]}}, "values": {"formation_energy_eV_per_atom": -0.6, "energy_above_hull_meV_per_atom": 15, "cohesive_energy_eV_per_atom": 3.92, "band_gap_eV": 0.0, "states_at_fermi_level_per_eV_per_atom": 0.82, "unenhanced_sommerfeld_coefficient_mJ_per_K2_per_mol_of_atoms": 1.94, "density_g_per_cm3": 5.66, "volume_Å3_per_atom": 21.77, "magnetic_order": "none", "formation_energy_with_spin_orbit_eV_per_atom": -0.599, "band_gap_with_spin_orbit_eV": 0.0, "states_at_fermi_level_with_spin_orbit_per_eV_per_atom": 0.71, "dimensions_of_bonding": 3, "is_polar": false, "nearest_neighbours_Å": {"Mg–Cu": 2.69, "Mg–Ga": 2.91, "Mg–Pt": 2.94, "Y–Pt": 2.95}, "neighbours": {"Y": "2 Pt at 2.95 Å, 2 Ga at 3.09 Å, 1 Cu at 3.13 Å and 6 Mg (2 at 3.27, 2 at 3.34 and 2 at 3.39 Å)", "Mg": "2 Cu at 2.69 Å, 1 Ga at 2.91 Å, 1 Pt at 2.94 Å, 2 Mg at 3.17 Å and 6 Y (2 at 3.27, 2 at 3.34 and 2 at 3.39 Å)", "Pt": "3 Mg at 2.94 Å and 6 Y at 2.95 Å", "Cu": "6 Mg at 2.69 Å and 3 Y at 3.13 Å", "Ga": "3 Mg at 2.91 Å and 6 Y at 3.09 Å"}, "shortest_distances_of_other_pairs_Å": {"Y–Y": 3.79, "Pt–Pt": 3.96, "Cu–Cu": 3.96, "Ga–Ga": 3.96}, "lowest_mixture_of_other_formulas": [{"formula": "Y3Mg3CuGa2", "space_group": "P-62m", "share_of_atoms": 0.5, "formation_energy_eV_per_atom": -0.483, "structure_is_from": "OQMD"}, {"formula": "Y3Mg3Pt2Cu", "space_group": "P-62m", "share_of_atoms": 0.5, "formation_energy_eV_per_atom": -0.747, "structure_is_from": "OQMD"}], "energy_above_that_mixture_meV_per_atom": 15}, "notes_on_the_results": {"notes": ["The formation energy is relative to hcp Y (ferromagnetic in r²SCAN, unlike the real metal; the moments lower that metal by about 40 meV per Y atom), hcp Mg, fcc Pt, fcc Cu and α-Ga.", "No lower state came from starting with parallel or opposed spins."]}, "run_times": {"relaxation_and_ground_state": ["The learned potential PET-MAD, first guess at the structure, which DFT may not use (9 atoms): 13 s on 4 vCPUs (Intel Xeon).", "r²SCAN single point, 10 runs (9 atoms): from 11 s (225 k-points, light settings) to 28 s (637 k-points) on 4 vCPUs (AMD EPYC), summing to 3.0 min.", "r²SCAN single point, 10 runs (spin-polarised, light settings): from 13 s (18 atoms, 5×5×5 k-mesh) to 82 s (18 atoms, 180 k-points) on 16 vCPUs, summing to 5.2 min.", "r²SCAN relaxation, 2 runs (9 atoms): 16 s (225 k-points, 9 steps) and 17 s (637 k-points, 6 steps) on 16 vCPUs (AMD EPYC).", "r²SCAN single point with band energies (9 atoms, 270 k-points, bands at 152 k-points): 9 s on 16 vCPUs (AMD EPYC).", "r²SCAN single point with density of states (9 atoms, 128 k-points, 1,024-point k-mesh for the density of states): 23 s on 4 vCPUs (AMD EPYC).", "r²SCAN+SOC single point with density of states (9 atoms, 128 k-points, 1,024-point k-mesh for the density of states): 21 s on 16 vCPUs (AMD EPYC).", "Together these used 1.9 vCPU-hours."]}}